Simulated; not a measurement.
{"formula": "Al2Te5", "space_group": "C2/m", "property": "point defect", "of": {"defect": "N on Te's site", "site": ["Te", "4i", 0.182, 0, 0.607]}, "method": {"name": "HSE06 supercell at one k-point, with the atoms held where r²SCAN+rVV10 left them after a search in PBEsol, and corrected for its size", "program": "VASP 6.6.1, with our DFT code for the band gap and the permittivities, and pydefect 0.10.1 for the correction", "known_error": "Only two deep acceptors' levels were checked, which were 0.06 and 0.13 eV deeper than measured."}, "notes": ["Charges from +1 to −1 were calculated, in a supercell of 49 atoms whose images lie 9.9 Å apart. There, at one mean-value k-point, away from Γ, VASP relaxed nine defect structures with PBEsol, and then, with r²SCAN+rVV10, the best at each charge that the defect held. A relaxation stops, often at its first step in the second functional, once it is predicted to gain under 4 meV more in the first or 8 meV in the second, and that gain is counted. One that runs out of steps may have up to 50 meV left. The size correction (after Kumagai and Oba) uses a static permittivity of 8 to 55 by axis. Of three sites it is on the one that is lowest at a charge of −1, by 1.51 and 3.41 eV in PBEsol. Its other charges were started only there, and on another site its levels may differ.", "Only the nearest neighbours are listed, so longer bonds may be left out.", "The remaining notes are on the crystal's structure and ground state.", "Without spin–orbit coupling, a narrow gap in r²SCAN+rVV10 of a compound of Sb, Te, Hg or Tl can be too wide as well as too narrow."], "caution": "Some of these results are doubtful; see the notes after them.", "values": {"host_band_gap_eV": 1.43, "stable_charges": [0, -1], "transition_levels": [{"charges": "0/-1", "above_valence_band_eV": null, "below_conduction_band_eV": null}]}, "structure": {"cell": {"a": 13.705, "b": 4.168, "c": 9.945, "beta": 126.79}, "sites": [["Al", "4i", 0.3726, 0, 0.5972], ["Te", "2a", 0, 0, 0], ["Te", "4i", 0.182, 0, 0.607], ["Te", "4i", 0.4116, 0, 0.1242]], "relaxed_in": "r²SCAN+rVV10", "starting_structure": "a calculated one from the Materials Project"}, "ground_state": {"method": "r²SCAN+rVV10", "program": "our DFT code", "energy_above_hull_meV_per_atom": 0, "magnetic_order": "none"}, "notes_on_the_results": {"notes": ["VASP then ran HSE06 on three of the defect's structures and on the perfect cell, with the atoms held. Those are the states that were stable in r²SCAN or might become so, and the hybrid hasn't tested any other charge. The valence-band top is the perfect cell's highest level, moved by r²SCAN's step from its k-point to the true top, and the gap of 1.4 eV is HSE06's by our DFT code. These values leave out spin–orbit coupling, which narrows the ground state's gap by 0.03 eV.", "A carrier is widely spread in the hybrid. In so small a cell its exchange with itself and the size correction then make its level too deep, so that isn't settled. In our tests such acceptors came out 0.15 to 0.35 eV deeper than measured.", "As the Fermi level rises through the gap, the defect's charge goes from 0 to −1. (0/−1) isn't settled, and came out 0.11 eV above the valence-band top and 1.32 eV below the conduction-band bottom. No positive state was found to be stable in the gap (though the crossing (+1/0) lies only 0.06 eV inside the valence band).", "Counting from the valence-band top, the study from r²SCAN+rVV10's energies, in the same gap, has (0/−1) shallow, about 0.019 eV from the valence-band top by a hydrogen-like model.", "At a charge of −1, it has 3 Al at 1.83 Å, where Te had 3 Al at 2.68 Å, and lies 1.2 Å off the site. At a charge of 0, with one unpaired electron, it has 3 Al at 1.82 Å, where Te had 3 Al at 2.68 Å, and lies 1.2 Å off the site.", "At a charge of 0 a carrier has a wide orbital, which in so small a cell gains up to 0.08 eV too much by exchange with itself, so it may be bound that much less."]}, "run_times": {"this_property": ["Our DFT code, r²SCAN single point, 2 runs (7 atoms): 9 s (48 k-points) and 14 s (180 k-points) on 4 vCPUs (AMD EPYC).", "Our DFT code, r²SCAN single point with band energies, 4 runs (7 atoms): from 9 s (48 k-points, bands at 10 k-points) to 16 s (48 k-points, bands at 61 k-points) on 4 vCPUs (AMD EPYC), summing to 54 s.", "Our DFT code, HSE06 single point with band energies (7 atoms, 81 k-points, bands at 8 k-points): 2.5 min on 16 vCPUs (AMD EPYC).", "Our DFT code, r²SCAN DFPT Γ-point phonons, permittivity and Born charges with their ground state (7 atoms, 81 k-points, 192-point k-mesh for the density and further k-points of its own for the field's response): 77 s on 16 vCPUs (AMD EPYC).", "pydefect, finite-size charge corrections, 10 runs: 2 to 4 s each on 4 vCPUs (AMD EPYC), summing to 27 s.", "Its runs, timed or not, include those on the perfect crystal, and the semilocal search for the defect's structures."]}}